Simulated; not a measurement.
{"formula": "Bi6SeO12", "space_group": "R-3", "property": "relaxed structure and formation energy", "method": {"name": "r²SCAN", "program": "dft", "known_error": "On oxides and halides in our tests, it missed measured formation enthalpies by 0.07 eV per atom and volumes by 1% on average. Its competing phases and elements may have used any of our builds. Put on one zero, their energies agreed within 0.13 meV per atom in nine of ten, but about one magnetic run in fifty ended in another state."}, "notes": ["A learned potential took the relaxation's first steps, and DFT finished it. No distortion of lower symmetry was looked for, except any that an order of spins or orbitals brings, so the crystal may be unstable against one.", "The values with spin–orbit coupling rest on a further run, with no atom moved. All the others leave it out. In our tests on four compounds of Pb, formation energies lay 0.12 eV per atom below measured enthalpies on average without the coupling, and 0.03 below with it.", "The hull is built from a list of measured and predicted phases of these elements, in the same method. Most of those were relaxed by a learned potential and then loosely by DFT, which in a few left the potential's cell as it was.", "Without spin–orbit coupling, which lowers free atoms of Tl, Pb, Bi and Po, the cohesive energy is too high.", "A label such as O1 counts that element's sites, in the structure's order.", "The formation energy is relative to rhombohedral Bi, trigonal Se and O₂ molecules.", "Our list of phases has no other structure of this formula, so none was compared.", "With spin–orbit coupling a gap in r²SCAN is usually too narrow, so it needn't be nearer the real one than the gap without."], "values": {"formation_energy_eV_per_atom": -1.117, "energy_above_hull_meV_per_atom": 103, "cohesive_energy_eV_per_atom": 3.77, "band_gap_eV": 2.29, "gap_is_direct": false, "least_direct_gap_eV": 2.48, "density_g_per_cm3": 8.81, "volume_Å3_per_atom": 15.13, "magnetic_order": "none", "formation_energy_with_spin_orbit_eV_per_atom": -0.97, "band_gap_with_spin_orbit_eV": 2.16, "least_direct_gap_with_spin_orbit_eV": 2.34, "dimensions_of_bonding": 3, "is_polar": false, "nearest_neighbours_Å": {"Se–O": 1.83, "Bi–O": 2.17}, "neighbours": {"Bi": "7 O at 2.17 to 2.92 Å", "Se": "6 O at 1.83 Å [SeO₆ octahedron]", "O1": "1 Se at 1.83 Å and 3 Bi (1 at 2.24, 1 at 2.91 and 1 at 2.92 Å)", "O2": "4 Bi (2 at 2.17 to 2.18 and 2 at 2.48 to 2.67 Å, the nearest two 129° apart)"}, "shortest_distances_of_other_pairs_Å": {"Bi–Bi": 3.71}, "lowest_mixture_of_other_formulas": [{"formula": "Bi14O20(SeO4)", "space_group": "P1", "share_of_atoms": 0.513, "formation_energy_eV_per_atom": -1.258, "structure_is_by_analogy": true}, {"formula": "Bi10O12(SeO4)3", "space_group": "C2", "share_of_atoms": 0.487, "formation_energy_eV_per_atom": -1.18, "structure_is_by_analogy": true}], "energy_above_that_mixture_meV_per_atom": 103}, "structure": {"cell": {"a": 10.412, "c": 9.186}, "sites": [["Bi", "18f", 0.0471, 0.2372, 0.6597], ["Se", "3a", 0, 0, 0], ["O", "18f", 0.0363, 0.161, 0.8894], ["O", "18f", 0.0399, 0.203, 0.3922]], "relaxed_in": "r²SCAN", "before_relaxation": {"source": "a calculated one from the Alexandria database", "space_group": "R-3", "cell": {"a": 10.352, "c": 9.4}, "sites": [["Bi", "18f", 0.0472, 0.2455, 0.6546], ["Se", "3a", 0, 0, 0], ["O", "18f", 0.0345, 0.165, 0.89], ["O", "18f", 0.0402, 0.2124, 0.3978]]}}, "notes_on_the_results": {"notes": ["Through its 7 O, Bi shares edges with 8 Bi and 1 Se, and corners with 2 Bi and 1 Se. Through its 6 O, Se shares edges with 6 Bi, and corners with 6 Bi.", "No moments survive from a start with parallel spins.", "The band gap is indirect, from a point near k = (0.86, −0.06, 0.05) to the zone-boundary point k = (0, 1, 0.5). The least direct gap lies at the zone-boundary point k = (0, 1, 0.5). Here k is in the reciprocal axes of the conventional cell.", "Without spin–orbit coupling, a wide gap in r²SCAN of an oxide of Bi is typically within about 10% of the measured edge of absorption."]}, "run_times": {"relaxation_and_ground_state": ["The learned potential PET-MAD, first guess at the structure, which DFT may not use (19 atoms): 12 s on 4 vCPUs (Intel Xeon).", "r²SCAN single point, 2 runs (19 atoms): 8 s (3×3×3 k-mesh) and 22 s (54 k-points, spin-polarised) on 4 vCPUs (Intel Xeon).", "r²SCAN relaxation, 2 runs (19 atoms): 13 s (144 k-points, 2 steps) and 38 s (54 k-points, 8 steps) on 4 vCPUs.", "r²SCAN single point with band energies, 2 runs (19 atoms, 54 k-points): 12 s (bands at 47 k-points) and 14 s (bands at 40 k-points) on 4 vCPUs (AMD EPYC 9R45).", "r²SCAN single point with band energies (19 atoms, 54 k-points, bands at 15 k-points): 4 s on 16 vCPUs (AMD EPYC).", "r²SCAN+SOC single point with band energies (19 atoms, 3×3×3 k-mesh, bands at 11 k-points): 23 s on 4 vCPUs (AMD EPYC 9R45).", "r²SCAN+SOC single point with band energies (19 atoms, 3×3×3 k-mesh, with a search for the band edges over many further k-points): 14 s on 16 vCPUs (Intel Xeon).", "Together these used 14 vCPU-minutes."]}}